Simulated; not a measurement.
{"formula": "NaCeCuTe3", "space_group": "Cmcm", "property": "relaxed structure and formation energy", "method": {"name": "r²SCAN+rVV10", "program": "dft", "known_error": "On compounds with a large volume per atom in our tests, it missed measured formation enthalpies by 0.06 eV per atom and volumes by 1.7% on average. Its competing phases and elements may have used any of our builds. Put on one zero, their energies agreed within 0.13 meV per atom in nine of ten, but about one magnetic run in fifty ended in another state."}, "notes": ["A learned potential took the relaxation's first steps, and DFT finished it. No distortion of lower symmetry was looked for, except any that an order of spins or orbitals brings, so the crystal may be unstable against one.", "The values with spin–orbit coupling rest on a further run, with no atom moved. All the others leave it out.", "The hull is built from a list of measured and predicted phases of these elements, in the same method. Most of those were relaxed by a learned potential and then loosely by DFT, which in a few left the potential's cell as it was.", "In our tests the cohesive energies of 22 transition metals missed by 0.4 eV per atom on average, and a compound carries its elements' errors in proportion.", "A label such as Te1 counts that element's sites, in the structure's order.", "The formation energy is relative to bcc Na, fcc Ce, fcc Cu and trigonal Te.", "Our list of phases has no other structure of this formula, so none was compared.", "r²SCAN leaves the 4f electron of trivalent Ce at the Fermi level, which can make an insulator a metal. A partly filled 4f shell has several states in r²SCAN, and a calculation can end in one that is up to 0.1 eV per atom above the lowest.", "r²SCAN+rVV10 puts Cu's and Ag's filled d levels too high, so such a compound's gap is typically 0.6 to 1.1 eV too narrow, and can close.", "With spin–orbit coupling a gap in r²SCAN+rVV10 is usually too narrow, so it needn't be nearer the real one than the gap without."], "caution": "Some of these results are doubtful; see the notes after them.", "structure": {"cell": {"a": 4.293, "b": 14.34, "c": 11.398}, "sites": [["Na", "4c", 0, 0.2425, 0.25], ["Ce", "4a", 0, 0, 0], ["Cu", "4c", 0, 0.5258, 0.25], ["Te", "4c", 0, 0.9176, 0.25], ["Te", "8f", 0, 0.3594, 0.5734]], "relaxed_in": "r²SCAN+rVV10", "before_relaxation": {"source": "a calculated one from the Alexandria database", "space_group": "Cmcm", "cell": {"a": 4.334, "b": 14.65, "c": 11.452}, "sites": [["Na", "4c", 0, 0.2401, 0.25], ["Ce", "4a", 0, 0, 0], ["Cu", "4c", 0, 0.5239, 0.25], ["Te", "4c", 0, 0.9173, 0.25], ["Te", "8f", 0, 0.3619, 0.5731]]}}, "values": {"formation_energy_eV_per_atom": -1.028, "energy_above_hull_meV_per_atom": 43, "cohesive_energy_eV_per_atom": 3.88, "band_gap_eV": 0.55, "gap_is_direct": true, "least_direct_gap_eV": 0.55, "density_g_per_cm3": 5.77, "volume_Å3_per_atom": 29.23, "magnetic_order": "none", "formation_energy_with_spin_orbit_eV_per_atom": -1.03, "band_gap_with_spin_orbit_eV": 0.44, "least_direct_gap_with_spin_orbit_eV": 0.47, "dimensions_of_bonding": 3, "is_polar": false, "nearest_neighbours_Å": {"Cu–Te": 2.6, "Ce–Te": 3.06, "Na–Te": 3.28}, "neighbours": {"Na": "6 Te (4 at 3.28 and 2 at 3.30 Å) [NaTe₆ trigonal prism]", "Ce": "6 Te (4 at 3.06 and 2 at 3.08 Å) [CeTe₆ octahedron]", "Cu": "4 Te (2 at 2.60 and 2 at 2.65 Å) [CuTe₄ tetrahedron, angles 101 to 112°]", "Te1": "2 Cu at 2.65 Å (108° apart), 2 Ce at 3.08 Å and 2 Na at 3.30 Å", "Te2": "1 Cu at 2.60 Å, 2 Ce at 3.06 Å and 2 Na at 3.28 Å"}, "shortest_distances_of_other_pairs_Å": {"Ce–Cu": 3.59, "Na–Cu": 3.78}, "lowest_mixture_of_other_formulas": [{"formula": "NaCeTe2", "space_group": "Fd-3m", "share_of_atoms": 0.561, "formation_energy_eV_per_atom": -1.569, "structure_is_by_analogy": true}, {"formula": "Cu5Te4", "space_group": "Pmm2", "share_of_atoms": 0.237, "formation_energy_eV_per_atom": -0.076, "structure_is_from": "our own calculations"}, {"formula": "CeTe3", "space_group": "Cmcm", "share_of_atoms": 0.105, "formation_energy_eV_per_atom": -1.173, "structure_is_from": "the Materials Project"}, {"formula": "Na3Cu4Te4", "space_group": "Pbam", "share_of_atoms": 0.097, "formation_energy_eV_per_atom": -0.514, "structure_is_by_analogy": true}], "energy_above_that_mixture_meV_per_atom": 43}, "notes_on_the_results": {"notes": ["With a gap as narrow as this crystal's, r²SCAN+rVV10 can put the wrong valley lowest, as it does in Ge.", "Through its 6 Te, Na shares faces with 2 Na, edges with 2 Ce and 3 Cu, and corners with 8 Ce and 2 Cu. Through its 6 Te, Ce shares edges with 2 Na, 2 Ce and 4 Cu, and corners with 8 Na and 2 Ce (Ce–Te–Ce 135°). Through its 4 Te, Cu shares edges with 3 Na and 4 Ce, and corners with 2 Na and 2 Cu (Cu–Te–Cu 108°).", "No moments survive from a start with parallel spins.", "The band gap is direct, at the zone-boundary point k = (0, 1, 0). Here k is in the reciprocal axes of the conventional cell.", "Its Ce comes out tetravalent, with no moment, which is doubtful in a compound without N, O, F or Cl: in our tests Ce was trivalent in all 30 such compounds that had a gap and a measured structure, though most of their formulas ask for that. So the real crystal, if it exists, may have moments on Ce, and then a narrower gap or none, whatever the method's usual error."]}, "run_times": {"relaxation_and_ground_state": ["The learned potential PET-MAD, first guess at the structure, which DFT may not use (12 atoms): 19 s on 4 vCPUs (Intel Xeon).", "r²SCAN+rVV10 single point, 3 runs (12 atoms): from 21 s (48 k-points) to 41 s (108 k-points) on 4 vCPUs (Intel Xeon), summing to 1.7 min.", "r²SCAN+rVV10 single point (12 atoms, 160 k-points): 16 s on 16 vCPUs (Intel Xeon).", "r²SCAN+rVV10 relaxation (12 atoms, 81 k-points, 6 steps): 28 s on 16 vCPUs (Intel Xeon).", "r²SCAN+rVV10 single point with band energies (12 atoms, 80 k-points, bands at 100 k-points): 14 s on 16 vCPUs (AMD EPYC).", "r²SCAN+rVV10 single point with band energies (12 atoms, 80 k-points, bands at 11 k-points): 35 s on 4 vCPUs (Intel Xeon).", "r²SCAN+rVV10+SOC single point with band energies, 2 runs (12 atoms, 48 k-points): 10 s (bands at 12 k-points) and 14 s (with a search for the band edges over many further k-points) on 16 vCPUs (AMD EPYC).", "Together these used 32 vCPU-minutes."]}}